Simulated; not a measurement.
{"formula": "Cu3CrSe4", "space_group": "P-43m", "property": "lattice thermal conductivity", "of": {"temperature_K": 600}, "method": {"name": "the phonons' Boltzmann equation with three-phonon, four-phonon and isotope scattering but none by electrons or spins, and wave-like tunnelling between branches, on forces from r²SCAN", "program": "The DFT code, phono3py 4.13 and FourPhonon 1.3, with our own scripts for the force constants", "known_error": "In our tests near 300 K, some in PBEsol, crystals that were too anharmonic for this method or had imaginary modes came out at 0.3 to 4 times the measured value."}, "notes": ["The crystal is taken as perfectly ordered, and any mixing of its elements on one kind of site, as in a solid solution, would usually lower the conductivity, and greatly if their masses differ widely.", "The supercells' electrons are smeared by 0.2 eV, which weakens any anomaly that comes from the Fermi surface.", "Wavevectors q are in the reciprocal axes of the conventional cell.", "The remaining notes are on the crystal's structure and ground state.", "Without a U, r²SCAN can turn an insulating sulfide or selenide with moments into a metal, as r²SCAN did GaV₄S₈ in our tests, though most such metals had no gap in HSE06 either.", "r²SCAN can give a metal moments that are too large, or that the real one lacks, and can choose the wrong order."], "caution": "Some of these results are doubtful; see the notes after them.", "values": {"conductivity_W_per_m_K": null}, "structure": {"cell": {"a": 5.595}, "sites": [["Cu", "3c", 0, 0.5, 0.5], ["Cr", "1b", 0.5, 0.5, 0.5], ["Se", "4e", 0.2587, 0.2587, 0.2587]], "relaxed_in": "r²SCAN", "starting_structure": "a calculated one, made by putting other elements into a structure from the Materials Project or the Crystallography Open Database and relaxing it with the learned potential PET-OMat"}, "ground_state": {"method": "r²SCAN", "program": "dft", "energy_above_hull_meV_per_atom": 45, "magnetic_order": "ferromagnetic"}, "notes_on_the_results": {"notes": ["The conductivity isn't settled, since in displacements as large as thermal motion's at 600 K the cubic forces are 31.9% of the harmonic ones, and we trust force constants of the lattice at rest only up to 30%. Its phonons' widths are on average 5.6% of their frequencies. The fitted force constants give no imaginary phonon.", "The solution itself came to 2.24 W/(m K), as a mean over directions. That and the figures below may be far off, and count as no values. In our tests, crystals that were too anharmonic mostly came out at 0.4 to 0.9 times their measured conductivities, but CuI at 4 times. The force constants were fitted to the forces in 76 randomly displaced supercells, without the long-range forces of Born charges, which need a gap.", "The forces are those of the ferromagnetic state that was calculated, at 0 K. Heat that the spins carry is left out, and so is their scattering of phonons. That scattering would lower the lattice's part, above all where the spins are disordered. In r²SCAN the crystal has no gap, or one of under 0.1 eV. Heat that electrons carry, which is most of a good metal's, is left out, and so is their scattering of phonons. In our test, InAs, InSb and black phosphorus, whose calculated gaps are under 0.1 eV, came within 13% of their measured conductivities. Cu, TiC and θ-TaN came within 15% of the lattice's part in published calculations that have that scattering, but W was 4 times as high. Al was about 2 to 3.5 times as high as published even without it. TiN, HfN, TaC and NbC, which were checked for their high values, were 4 to 9 times as high as published lattice parts.", "The heat capacity is 1.86 MJ/(m³ K). In displacements as large as classical thermal motion's, the cubic forces are 32% of the harmonic ones. The strongest bonds set that figure, which says little of a loosely held atom. Over all the modes, most of which carry little heat, the phonons' widths are on average 5.6% of their frequencies, and would be 3.0% without four-phonon scattering. Four-phonon collisions make 23% of the scattering of those that carry the heat.", "Half of the heat is carried by phonons below 29 cm⁻¹, and nine tenths below 62, in a spectrum that reaches 326 and whose widest gap runs from 214 to 315. Half is carried by free paths of over 42 nm, in modes that hold 0.69% of the heat capacity. Half is carried by phonons that are faster than 1.7 km/s, and half by those that live longer than 28 ps. These medians follow whichever modes still carry the heat, so more scattering can raise them.", "By frequency, in steps of 10 cm⁻¹ from zero, the shares of the heat are 8, 14, 29, 21, 12, 6, 3, 2, 0 and 1%, with 4% above 100. By branch, counted from the lowest at each wavevector, the first 6 carry 31, 29, 30, 2, 1 and 1%, and the other 18 together 5%.", "These are the 8 modes with the largest shares of the heat on this mesh of 1,331 wavevectors, each with its number of equivalent wavevectors, its frequency, speed and lifetime, and their joint share: branch 3 at q = (1/11, 1/11, 0), ×12, 25 cm⁻¹, 3.1 km/s, 62 ps, 9.5%; branch 1 at q = (2/11, 1/11, 0), ×24, 21 cm⁻¹, 1.6 km/s, 69 ps, 4.6%; branch 1 at q = (1/11, 0, 0), ×6, 9 cm⁻¹, 1.7 km/s, 150 ps, 4.0%; branch 2 at q = (1/11, 0, 0), ×6, 9 cm⁻¹, 1.7 km/s, 150 ps, 4.0%; branch 3 at q = (1/11, 0, 0), ×6, 19 cm⁻¹, 3.4 km/s, 35 ps, 3.7%; branch 3 at q = (1/11, 1/11, 1/11), ×8, 30 cm⁻¹, 3.0 km/s, 39 ps, 3.4%; branch 1 at q = (1/11, 1/11, 0), ×12, 13 cm⁻¹, 1.7 km/s, 58 ps, 2.8%; branch 2 at q = (2/11, 1/11, 0), ×24, 22 cm⁻¹, 1.8 km/s, 32 ps, 2.6%. The modes nearest Γ also stand for the longer waves that the mesh misses, so their shares, and those of the lowest frequencies, depend on the mesh. The four-phonon rates are sampled at random, so the lifetime and share of a mode that is scattered mostly that way can be far off.", "It would be 30% higher without four-phonon scattering, the same with one isotope of each element, and 1% lower by relaxation times, which treat every collision as resisting the flow. Tunnelling between modes gives 5% of it, or 0.11 W/(m K), which is left out of the shares of the heat above. Our own correction for the longest sound waves, which phono3py's mesh samples poorly, gives 12% of the conductivity. In grains of 100 nm, whose walls scatter every phonon, it is 1.45 W/(m K), or 65% as much. That includes 0.11 W/(m K) of tunnelling, which was calculated again with the walls' scattering added to the modes' widths. Of the heat in those grains, tunnelling aside, half is carried below 37 cm⁻¹ and nine tenths below 74, and the lowest three branches carry 85%. Tunnelling isn't calculated again for the mean values without four-phonon scattering and with one isotope of each element, but is held at 0.11 W/(m K).", "By the fitted force constants, the lowest optical mode at Γ is 68 cm⁻¹, with 59% of its kinetic energy on Cu and 41% on Se; and the lowest mode of the waves that double the cell, at X, is 35 cm⁻¹, moving the atoms mostly across the wavevector, with 55% of its kinetic energy on Se and 37% on Cu. Under 40 cm⁻¹ the fit can be off by tens of cm⁻¹, and can hide a weak instability. A mode can be low because its atoms are heavy, so these shares needn't show which atom is held most loosely.", "At 600 K its phonons are strongly damped. Heat then also shifts their frequencies, which is left out, and can change the value by a third or more.", "A separate calculation of its harmonic spectrum, by frozen waves, found no imaginary mode at its own wavevectors."]}, "run_times": {"this_property": ["Drawing of randomly displaced supercells: 1 s on 4 vCPUs (AMD EPYC).", "r²SCAN single point, 82 runs (spin-polarised): from 34 s (24 atoms, 40 k-points) to 2.6 min (40 atoms, 60 k-points) on 16 vCPUs (AMD EPYC), summing to 95 min.", "phono3py and FourPhonon, phonon Boltzmann transport with three-phonon scattering and randomly sampled four-phonon processes, after a fit of force constants to given forces (8 atoms, 1,331 three-phonon q-points): 50 s on 16 vCPUs (AMD EPYC).", "Together these used 26 vCPU-hours."]}}